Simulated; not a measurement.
{"material": "amorphous SiO₂/largely crystalline HfO₂ with an oxide layer of Ho, at 10.9×10¹⁴ cations/cm²", "family": "thinner and thicker dipole layers between amorphous silica and largely crystalline hafnia", "design": {"dopant": "Ho", "codopant": null, "share": 50, "cations": 12}, "added_cations_1e14_per_cm2": {"Ho": 10.88}, "method": "Learned potentials made this structure. NEP89 quenched the two films, and PET-MAD relaxed them, and then, with every mass set to 25 u, melted the middle of the stack at 5000 K, held it at 3200 K for 4.5 ps, cooled it to 1400 K in 9 ps and then to 100 K, and relaxed it. r²SCAN in our DFT code at 500 eV (PAW, Γ point, dipole correction) then relaxed it for up to 12 steps, towards 0.12 eV/Å. Atoms tagged 0 stayed where the potentials put them, and those tagged 2 moved as one body. The undoped stacks' and crystalline oxides' values were calculated beforehand in our DFT code, with the same PAW files. A threshold shift is the vacuum step of a blank, which is the same stack with a layer of HfO₂, less this stack's. The learned potential is poor for open 4f shells, so it melted Y in place of Ho, and only the DFT relaxation tells the two apart. There Ho is trivalent, with its 4f electrons held in the core, so their levels are left out of the gap. The blank's layer has as many cations as this one. What HSE06 adds to the blank is taken from a blank with eight. No cell was tested for whether bonds still join the silica to the hafnia.", "check_against_measurements": "At this dose the method failed its check. With La, Al and Y, mean shifts from the blank were 0.37 V off, where predicting no shift gives 0.29, though the three came out in the measured order. From the stack with no layer, which wasn't the check's zero, they were 0.20 V off. The measured values were interpolated or scaled from other doses, and the other elements and quantities are unchecked at this one. No measured shift was compared for Ho.", "limits": "There is no silicon channel, gate metal or fixed charge, and the layer was put at the interface by hand. The potentials have no explicit long-range electrostatics. PET-MAD's energies favour large dipoles more than r²SCAN's do, so it probably exaggerates differences between layers. The slab's free faces can set its gap. The melt's height is fixed by an assumed volume for each oxide, which the added thickness mostly repeats.", "note": "This is one small glass. Its step scatters from glass to glass by 0.6 to 1.2 V, depending on the layer, so only the mean of many is a prediction. A state's shares are as our DFT code divides it among the atoms, and another division would give other shares.", "caution": "Some of these results are doubtful; see the notes after them.", "zero_of_the_shifts": "The blank only adds HfO₂ to HfO₂, which should shift nothing, yet its vacuum step lies 0.41 ± 0.05 V from that of the stack with no layer, for an unknown cause. So the zero of these shifts is unsure by about that much, and those from the blank were mostly more negative than the measured ones.", "threshold_shift_of_all_cells_V": {"mean": -0.715, "standard_error": 0.075, "cells": 128, "mean_from_the_stack_with_no_layer": -0.305}, "r2SCAN": {"vacuum_step_hafnia_less_silica_eV": -1.665, "slab_gap_eV": 4.097, "highest_filled_state_shares": {"O": 0.95, "Si": 0.04, "Hf": 0.0, "Ho": 0.01}, "lowest_empty_state_shares": {"O": 0.4, "Si": 0.0, "Hf": 0.6, "Ho": 0.0}, "threshold_shift_V": -0.258, "largest_force_left_eV_per_angstrom": 0.1, "dopants": {"Ho": {"effective_coordination_number": 5.29, "oxygen_bond_angstrom": 2.243, "share_of_its_oxygens_on_Si": 0.4, "share_of_its_oxygens_on_Hf": 0.55}}, "Si_O_Si_bridges": 41, "oxygens_on_one_Si": 14, "O_O_bonds": 0}, "structure_from_the_learned_potentials": {"cell_angstrom": [10.5, 10.5, 31.0], "elements": "O O O O O O Si O Si Si Si O O O O O Si Si Si O O O O O O Si Si Si O O O Si O O O O Si O O O O Si O O O O Si Si O O Si Si O O Si O O O O O Si Si Si Si O O O Si O O O Si O O Hf O O Hf Hf Hf O O O Hf O O O O Hf O O O Hf O O Hf O O O O Hf O Hf O O Hf O O O O O O Hf Hf Hf O Hf Hf O O O Hf Hf O Hf O O O Hf O Hf O O O O O O O O Hf Hf O O Hf Ho Ho Ho Ho O O O O Ho Ho O O O Ho O O O O O O Ho O O Ho Ho Ho O O Ho O", "tags": "010001100100101110101101100111011110100001101111011100001100000110101010222211121121122122122121222111221222211122111111122211121211212121222211111111111111111111111111111111", "positions_angstrom": [[2.609, 7.785, 8.454], [9.319, 6.282, 12.078], [5.663, 5.964, 8.671], [4.306, 8.141, 6.506], [8.296, 1.01, 6.343], [9.43, 9.036, 12.759], [10.028, 0.036, 12.711], [8.242, 5.737, 7.666], [5.286, 4.387, 8.605], [8.612, 5.464, 10.887], [10.488, 8.053, 6.62], [6.395, 3.799, 7.596], [2.632, 5.176, 12.771], [2.153, 3.563, 5.886], [5.221, 3.701, 10.059], [1.287, 9.919, 9.528], [2.052, 3.821, 12.07], [8.825, 5.439, 6.18], [1.287, 8.276, 9.273], [3.838, 4.085, 7.943], [4.975, 1.085, 10.474], [1.057, 3.17, 13.152], [0.274, 1.742, 6.176], [7.052, 9.867, 10.199], [5.607, 8.949, 12.278], [6.728, 1.001, 6.673], [0.624, 3.317, 6.42], [2.121, 10.095, 14.373], [7.88, 6.713, 9.975], [9.876, 0.409, 11.134], [6.477, 1.127, 8.301], [4.478, 8.774, 13.348], [3.601, 10.1, 13.688], [7.554, 7.577, 13.91], [7.293, 4.78, 11.555], [6.797, 8.0, 7.69], [0.419, 3.678, 9.599], [1.538, 8.068, 6.102], [9.853, 0.628, 8.37], [2.889, 5.972, 6.431], [6.051, 10.086, 6.249], [3.747, 5.976, 13.619], [0.715, 2.12, 9.938], [4.785, 4.361, 5.526], [5.759, 2.798, 12.42], [1.434, 4.386, 10.652], [4.763, 2.544, 11.108], [0.196, 0.603, 9.74], [9.567, 6.902, 5.882], [9.465, 4.389, 10.011], [5.876, 0.146, 9.461], [6.842, 8.553, 14.994], [9.976, 4.324, 5.85], [4.895, 9.647, 8.571], [7.15, 6.618, 8.483], [6.222, 2.207, 5.689], [1.115, 10.167, 13.065], [3.537, 6.04, 15.211], [7.487, 4.775, 5.417], [0.604, 3.731, 7.975], [3.409, 4.463, 6.409], [5.507, 8.925, 7.252], [6.265, 3.812, 5.975], [6.37, 4.278, 12.794], [1.812, 0.807, 15.412], [0.049, 7.833, 8.272], [1.866, 8.707, 15.169], [2.859, 7.511, 6.871], [1.134, 7.57, 10.673], [9.984, 9.557, 6.271], [9.451, 1.132, 13.769], [9.77, 0.587, 6.764], [8.905, 3.548, 23.569], [1.912, 8.799, 23.576], [7.156, 10.213, 24.054], [3.656, 1.153, 25.583], [0.163, 4.303, 21.936], [3.6, 0.721, 20.295], [2.055, 3.601, 21.517], [5.407, 2.3, 25.157], [1.999, 9.774, 19.808], [5.538, 1.849, 19.521], [3.661, 8.844, 25.534], [0.225, 0.527, 19.994], [3.686, 4.744, 21.95], [1.909, 6.077, 23.766], [7.158, 6.404, 25.578], [0.12, 7.51, 21.447], [7.157, 4.963, 24.053], [1.908, 3.55, 23.572], [8.756, 4.429, 19.579], [5.411, 3.546, 23.57], [3.657, 10.212, 24.058], [6.823, 7.303, 21.322], [8.907, 8.797, 23.572], [7.03, 5.825, 19.787], [0.159, 6.404, 25.581], [5.406, 0.826, 23.769], [7.158, 1.154, 25.579], [8.814, 2.869, 16.099], [9.064, 4.328, 17.498], [0.588, 0.99, 18.076], [8.907, 2.301, 25.154], [3.659, 3.595, 25.528], [3.503, 7.432, 20.97], [1.91, 7.548, 25.158], [1.908, 0.827, 23.768], [0.157, 1.155, 25.581], [3.66, 6.402, 25.579], [3.8, 2.201, 21.622], [8.498, 7.186, 19.505], [5.323, 4.538, 19.908], [0.158, 10.214, 24.057], [3.658, 4.963, 24.052], [8.757, 8.253, 21.323], [0.403, 10.145, 21.919], [5.46, 3.33, 21.497], [3.584, 5.884, 19.446], [7.202, 4.803, 21.769], [1.712, 1.956, 20.337], [3.425, 1.16, 18.26], [5.408, 7.549, 25.154], [1.908, 2.3, 25.156], [0.157, 8.845, 25.532], [5.248, 8.55, 21.409], [3.611, 9.911, 21.955], [7.142, 2.278, 21.688], [8.908, 0.824, 23.766], [1.769, 8.568, 21.501], [5.406, 8.798, 23.57], [5.362, 0.26, 17.744], [5.142, 9.855, 19.866], [5.408, 6.075, 23.764], [5.424, 6.828, 18.905], [7.155, 8.846, 25.529], [9.316, 1.869, 20.37], [7.158, 3.597, 25.53], [6.988, 7.889, 16.47], [0.155, 3.596, 25.528], [0.158, 4.964, 24.054], [8.908, 7.549, 25.157], [8.909, 6.076, 23.766], [7.141, 9.762, 21.882], [8.835, 3.525, 21.41], [1.975, 2.978, 18.244], [0.353, 2.446, 15.033], [5.486, 3.439, 17.892], [4.71, 7.265, 16.782], [9.149, 9.659, 19.913], [1.988, 4.627, 19.807], [5.805, 1.77, 16.465], [3.271, 2.802, 11.66], [8.759, 5.874, 14.372], [7.371, 0.649, 20.234], [0.332, 6.319, 14.36], [2.794, 6.985, 17.972], [7.086, 4.843, 17.73], [1.948, 9.838, 17.371], [7.341, 4.032, 14.065], [7.246, 10.316, 18.13], [0.611, 3.954, 16.878], [7.213, 10.1, 14.931], [0.245, 8.444, 17.344], [3.462, 7.512, 13.013], [7.579, 8.439, 11.672], [9.344, 6.025, 16.581], [4.199, 9.361, 17.048], [0.796, 7.615, 12.716], [7.377, 1.757, 14.876], [1.131, 6.659, 16.342], [3.647, 4.396, 17.834], [5.212, 5.374, 13.15], [8.663, 8.539, 17.85], [5.213, 8.305, 14.749]]}, "structure_after_r2SCAN": {"cell_angstrom": [10.5, 10.5, 31.0], "elements": "O O O O O O Si O Si Si Si O O O O O Si Si Si O O O O O O Si Si Si O O O Si O O O O Si O O O O Si O O O O Si Si O O Si Si O O Si O O O O O Si Si Si Si O O O Si O O O Si O O Hf O O Hf Hf Hf O O O Hf O O O O Hf O O O Hf O O Hf O O O O Hf O Hf O O Hf O O O O O O Hf Hf Hf O Hf Hf O O O Hf Hf O Hf O O O Hf O Hf O O O O O O O O Hf Hf O O Hf Ho Ho Ho Ho O O O O Ho Ho O O O Ho O O O O O O Ho O O Ho Ho Ho O O Ho O", "tags": "010001100100101110101101100111011110100001101111011100001100000110101010222211121121122122122121222111221222211122111111122211121211212121222211111111111111111111111111111111", "positions_angstrom": [[2.609, 7.785, 8.454], [9.526, 6.14, 11.955], [5.663, 5.964, 8.671], [4.306, 8.141, 6.506], [8.296, 1.01, 6.343], [9.862, 8.866, 12.804], [10.256, -0.101, 12.547], [8.242, 5.737, 7.666], [5.286, 4.387, 8.605], [8.694, 5.415, 10.807], [10.488, 8.053, 6.62], [6.395, 3.799, 7.596], [2.734, 5.055, 12.639], [2.153, 3.563, 5.886], [5.238, 3.659, 10.045], [1.344, 9.924, 9.448], [2.109, 3.719, 11.958], [8.825, 5.439, 6.18], [1.299, 8.278, 9.263], [3.838, 4.085, 7.943], [5.046, 1.002, 10.486], [1.05, 3.122, 13.0], [0.274, 1.742, 6.176], [7.17, 9.856, 10.099], [5.846, 8.596, 11.953], [6.728, 1.001, 6.673], [0.624, 3.317, 6.42], [2.417, 10.196, 13.875], [7.943, 6.7, 9.951], [9.786, 0.122, 10.998], [6.477, 1.127, 8.301], [4.694, 8.559, 13.01], [3.902, 9.974, 13.239], [7.761, 7.366, 13.529], [7.377, 4.719, 11.46], [6.797, 8.0, 7.69], [0.432, 3.608, 9.577], [1.538, 8.068, 6.102], [9.853, 0.628, 8.37], [2.889, 5.972, 6.431], [6.051, 10.086, 6.249], [3.868, 5.842, 13.451], [0.646, 2.056, 10.013], [4.785, 4.361, 5.526], [5.886, 2.689, 12.355], [1.522, 4.308, 10.546], [4.831, 2.468, 11.076], [0.201, 0.536, 9.705], [9.567, 6.902, 5.882], [9.486, 4.31, 9.935], [5.933, 0.101, 9.442], [6.991, 8.264, 14.626], [9.976, 4.324, 5.85], [4.895, 9.647, 8.571], [7.15, 6.618, 8.483], [6.222, 2.207, 5.689], [1.383, 10.574, 12.658], [3.578, 5.923, 15.034], [7.487, 4.775, 5.417], [0.604, 3.731, 7.975], [3.409, 4.463, 6.409], [5.507, 8.925, 7.252], [6.265, 3.812, 5.975], [6.512, 4.169, 12.708], [2.232, 0.802, 15.064], [0.049, 7.833, 8.272], [1.943, 8.792, 14.524], [2.859, 7.511, 6.871], [1.157, 7.603, 10.668], [9.984, 9.557, 6.271], [9.547, 0.955, 13.559], [9.77, 0.587, 6.764], [9.118, 2.832, 23.013], [2.125, 8.083, 23.02], [7.368, 9.497, 23.498], [3.868, 0.437, 25.027], [0.367, 3.618, 21.396], [3.726, 0.026, 19.78], [2.248, 2.928, 20.978], [5.62, 1.584, 24.601], [2.18, 9.165, 19.264], [5.964, 1.408, 18.852], [3.874, 8.129, 24.978], [0.414, -0.102, 19.399], [3.893, 4.079, 21.364], [2.121, 5.362, 23.21], [7.371, 5.688, 25.023], [0.363, 6.827, 20.881], [7.37, 4.247, 23.497], [2.121, 2.834, 23.016], [8.895, 3.85, 19.14], [5.623, 2.83, 23.014], [3.87, 9.496, 23.502], [7.179, 6.686, 21.012], [9.12, 8.081, 23.017], [7.262, 5.314, 19.461], [0.372, 5.688, 25.025], [5.619, 0.11, 23.213], [7.37, 0.438, 25.023], [8.912, 2.489, 15.818], [9.181, 3.962, 17.134], [0.792, 0.479, 17.514], [9.119, 1.585, 24.598], [3.872, 2.879, 24.972], [3.665, 6.761, 20.584], [2.122, 6.832, 24.603], [2.121, 0.111, 23.212], [0.37, 0.439, 25.025], [3.872, 5.686, 25.023], [4.034, 1.548, 21.019], [8.729, 6.623, 19.034], [5.56, 4.023, 19.392], [0.37, 9.498, 23.501], [3.871, 4.247, 23.497], [9.048, 7.709, 20.826], [0.513, 9.436, 21.354], [5.696, 2.669, 20.907], [3.795, 5.23, 19.129], [7.386, 4.122, 21.281], [1.878, 1.32, 19.816], [3.652, 0.653, 17.83], [5.621, 6.834, 24.599], [2.12, 1.584, 24.601], [0.37, 8.129, 24.976], [5.511, 7.863, 20.735], [3.829, 9.21, 21.396], [7.346, 1.607, 21.174], [9.12, 0.108, 23.21], [1.979, 7.907, 20.953], [5.619, 8.082, 23.014], [5.634, -0.129, 17.236], [5.408, 9.396, 19.366], [5.621, 5.359, 23.208], [5.641, 6.555, 18.872], [7.368, 8.13, 24.973], [9.527, 1.241, 19.832], [7.37, 2.881, 24.975], [7.196, 7.483, 16.043], [0.367, 2.88, 24.972], [0.37, 4.248, 23.498], [9.121, 6.834, 24.602], [9.121, 5.36, 23.211], [7.377, 9.142, 21.307], [9.033, 2.841, 20.902], [2.221, 2.401, 17.733], [0.475, 2.156, 14.772], [5.76, 3.04, 17.359], [4.964, 6.902, 16.556], [9.356, 9.069, 19.309], [2.172, 3.997, 19.299], [5.967, 1.394, 15.956], [3.337, 2.682, 11.643], [8.97, 5.708, 14.12], [7.595, 0.034, 19.671], [0.562, 6.044, 14.238], [3.105, 6.423, 17.703], [7.228, 4.604, 17.321], [2.165, 9.408, 16.753], [7.538, 3.897, 13.925], [7.468, 9.769, 17.568], [0.771, 3.606, 16.546], [7.312, 9.823, 14.502], [0.614, 7.9, 16.918], [3.606, 7.338, 12.759], [7.934, 8.472, 11.504], [9.528, 5.715, 16.335], [4.382, 8.915, 16.687], [1.111, 7.431, 12.744], [7.52, 1.495, 14.444], [1.394, 5.95, 16.205], [3.853, 3.831, 17.36], [5.332, 5.21, 13.112], [8.984, 7.925, 17.353], [5.362, 8.025, 14.428]]}, "notes_on_the_results": {"known_limit": "Where our DFT code holds a lanthanide's 4f shell in the core, it uses pslibrary's PAW files with an added f projector. That projector was set by agreement with VASP, so a repeat in VASP isn't wholly independent. "}, "run_times": ["melt and quench of 2 cells with the learned potential PET-MAD, 64 runs (174 atoms): 2,765 to 5,926 s each on 4 vCPUs (AMD EPYC, Intel Xeon).", "r²SCAN relaxation in our DFT code, 128 runs (174 atoms): 174 to 1,104 s each on 16 vCPUs (AMD EPYC, Intel Xeon).", "HSE06 single point in our DFT code, 4 runs (174 atoms): 585 to 1,023 s each on 16 vCPUs (AMD EPYC, Intel Xeon)."]}